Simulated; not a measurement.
{"formula": "CsFeInF6", "space_group": "C2", "property": "band gap", "method": {"name": "HSE06, without phonons or spin–orbit coupling", "program": "dft", "known_error": "In our tests on 44 magnetic insulators of 3d metals, HSE06 missed the measured gap, mostly an edge of absorption, by 0.7 eV on average, and was usually too wide."}, "notes": ["The least direct gap is taken within one spin.", "HSE06's band edges were sought on its k-mesh, at points where the ground state's bands lie at or near their edges, and where its own levels pointed to a narrower gap. So a place that symmetry doesn't fix is usually taken from those bands, and is only rough.", "Excitations within a partly filled d shell can absorb light far below this gap.", "HSE06 with spin–orbit coupling isn't set up here for magnets.", "Spin–orbit coupling, which is left out, may change this gap.", "Coordinates of k are in the reciprocal axes of the conventional cell.", "The remaining notes are on the crystal's structure and ground state.", "The crystal's structure is within 0.1 Å of space group P312.", "r²SCAN+U can choose the wrong magnetic order, or give one to a crystal that really has none.", "With a U, an order of the d orbitals can distort a crystal far more than it really does."], "caution": "The crystal's structure or ground state is in some doubt; see the notes after the results.", "structure": {"cell": {"a": 5.612, "b": 9.834, "c": 6.42, "beta": 90.04}, "sites": [["Cs", "2a", 0, 0, 0], ["Fe", "2b", 0, 0.3337, 0.5], ["In", "2b", 0, 0.6665, 0.5], ["F", "4c", 0.1105, 0.4989, 0.3238], ["F", "4c", 0.1872, 0.1909, 0.327], ["F", "4c", 0.19, 0.8031, 0.3175]], "relaxed_in": "r²SCAN+U (U = 2.5 eV on Fe)", "starting_structure": "a calculated one from the Alexandria database"}, "values": {"band_gap_eV": 2.82, "gap_type": "between opposite spins", "valence_top_at": "near k = (0.58, 0, 0.23)", "conduction_bottom_at": "Γ", "least_direct_gap_eV": 2.97, "least_direct_gap_at": "Γ", "band_gap_with_spin_orbit_eV": null, "sizes_of_the_largest_moments_within_atomic_spheres_μB": {"Fe": 3.51}}, "ground_state": {"method": "r²SCAN+U", "program": "dft", "energy_above_hull_meV_per_atom": 28, "band_gap_eV": 2.22, "magnetic_order": "ferromagnetic", "kind_of_order_is_decided_in_this_method": false}, "notes_on_the_results": {"notes": ["The valence top is in the minority spin, and the conduction bottom in the other.", "The remaining notes are on the crystal's structure and ground state.", "The crystal's relaxation began in space group P312 with 9 atoms in the primitive cell, and didn't keep that symmetry.", "The magnetic order is undecided, since the lowest states are too close to rank with confidence.", "The gap depends on the order: in r²SCAN+U and on the same k-points, another state, with opposed spins and no net moment, has a gap that is 0.07 eV wider."]}, "run_times": {"this_property": ["HSE06 single point with band energies (9 atoms, 45 k-points, bands at 6 k-points, spin-polarised): 38 s on 16 vCPUs (Intel Xeon)."]}}